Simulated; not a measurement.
{"formula": "Cs2TeBr6", "space_group": "Fm-3m", "property": "large polarons", "method": {"name": "r²SCAN+rVV10, by Fröhlich's model and Feynman's solution of it, from the band masses, the Born charges and the vibrations at Γ, with the response to a field in r²SCAN", "program": "dft", "known_error": "In our tests on six simple semiconductors and halides, the electrons' coupling lay within 20% of the value that follows from measurements in five (listed by Devreese, arXiv:cond-mat/0004497) and was half of it in CuCl (whose measured phonon we took from memory), and holes, edges of d or f bands and compounds of Pb, Bi or Po weren't tested."}, "notes": ["Spin–orbit coupling is left out. Where an edge is made of the levels of Te or Br, other than s levels, it can change that carrier's mass severalfold, and the other values change with the mass.", "Masses are in electron masses, at the polar phonons' energy from each band edge, and α is the Fröhlich coupling. The model leaves out short-range forces, which can trap a carrier whatever its α.", "The remaining notes are on the crystal's structure and ground state.", "The gap of a halide in r²SCAN+rVV10 is typically 25 to 35% too narrow, by our tests."], "values": {"electron_frohlich_coupling": 2.22, "electron_polaron_binding_meV": 36, "electron_polaron_mass_m_e": 0.63, "hole_frohlich_coupling": null, "hole_polaron_binding_meV": null, "hole_polaron_mass_m_e": null, "mean_longitudinal_polar_phonon_meV": 16}, "structure": {"cell": {"a": 10.866}, "sites": [["Cs", "8c", 0.25, 0.25, 0.25], ["Te", "4a", 0, 0, 0], ["Br", "24e", 0.2499, 0, 0]], "relaxed_in": "r²SCAN+rVV10", "starting_structure": "a measured one from the Crystallography Open Database"}, "ground_state": {"method": "r²SCAN+rVV10", "program": "dft", "energy_above_hull_meV_per_atom": 0, "magnetic_order": "none"}, "notes_on_the_results": {"notes": ["ε∞ is 3.96 and ε₀ is 7.19, and 1/ε∞ − 1/ε₀, as a mean over directions, is 0.113. The longitudinal polar modes that screen most lie between 8 and 27 meV. One mean stands for them only roughly.", "Electrons, at L: the conductivity mass is 0.40, and α uses ⟨√m⟩² = 0.41. Summed over the polar modes, α is 2.22, and with a mean phonon of 16 meV the length √(ħ/2mω) is 24.2 Å. The polaron is bound by 36.4 meV, and its mass is 0.63.", "Holes, at W: the conductivity mass is 1.0, and α uses ⟨√m⟩² = 1.8. Summed over the polar modes, α is 4.71, and with a mean phonon of 16 meV the length √(ħ/2mω) is 11.4 Å. The polaron is bound by 80.6 meV, and its mass is 2.9. By direction and band, the masses run from about 1.0 to 44 or more, so one mass stands for them only roughly. None of these numbers for the holes counts as a value, since their band is so far from a parabola that the fitted conductivity mass may be far too light."]}, "run_times": {"this_property": ["r²SCAN+rVV10 finite-difference Γ-point phonons with their ground state (9 atoms, 4×4×4 k-mesh): 26 s on 16 vCPUs (AMD EPYC).", "r²SCAN DFPT permittivity and Born charges with their ground state (9 atoms, 4×4×4 k-mesh, further k-points of its own for the field's response): 11 s on 16 vCPUs (AMD EPYC).", "r²SCAN+rVV10 single point with band energies (9 atoms, 3×3×3 k-mesh, bands at 35 k-points): 8 s on 4 vCPUs (AMD EPYC).", "r²SCAN+rVV10 single point with band energies (9 atoms, 3×3×3 k-mesh, bands at 56 k-points): 7 s on 16 vCPUs (AMD EPYC).", "Together these used 12 vCPU-minutes."]}}